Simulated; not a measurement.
{"formula": "BaAg(CO3)2", "space_group": "C2/c", "property": "orbital make-up of the electronic states", "method": {"name": "r²SCAN, with Löwdin's projections of the states", "program": "our DFT code", "known_error": "In our tests on 61 crystals, our DFT code and VASP agreed within 0.05 eV on a centre and 1 point on a share nine times in ten, but another choice of orbitals often changes a share by 10 to 60% of itself, and typically moves a centre by 0.1 eV, or by 0.3 for an early metal's d and 0.7 for a metal's p."}, "notes": ["Our DFT code projects the states on free atoms' orbitals, made orthogonal by Löwdin's method, and our own script averages over energy, so counts and shares are approximate.", "A shell's centre is the mean energy of the middle 80% of its filled states, over all its element's atoms, and its marks are the means around their 10% and 90% points. Its count includes its share of the bonds, so a formally empty shell has one too.", "What a shell has below the lowest energy that is counted, as in the 2s bands of N, O and F, is left out, so its count can be short.", "Energies are from the valence-band top, and states are counted down to −12 eV, or −17 for Ba 5p. A shell may have gaps between its marks, so its centre is a mean and needn't be a level. Weight in a distant band can pull a mark far out, and the centre too.", "The shares of the highest filled and the lowest empty state are means over any states that are degenerate with them. Those within 0.3 eV can differ, since a flatter band nearby can outweigh that state.", "The rest of the states lies in shells that aren't named, such as most elements' outer s, or in no orbital, as between the atoms. Most metals' empty p shells aren't projected on, so their neighbours' counts and shares take in part of that weight.", "The empty d shell of Ba is projected on for the shares, and not for the counts.", "The d shell of Ba is wide enough to take in part of the neighbours' states, so its weight in the filled states can be too high.", "These states are calculated without spin–orbit coupling, which would split Ba 5p.", "The remaining notes are on the crystal's structure and ground state.", "r²SCAN can choose the wrong magnetic order, or give one to a crystal that really has none."], "caution": "The crystal's structure or ground state is in some doubt; see the notes after the results.", "values": {"filled_shells": {"Ag 4d": {"electrons_per_atom": 9.5, "centre_eV": -2.63, "lower_mark_eV": -4.3, "upper_mark_eV": -1.1}, "Ba 5p": {"electrons_per_atom": 6.0, "centre_eV": -10.58, "lower_mark_eV": -10.8, "upper_mark_eV": -8.5}, "C 2p": {"electrons_per_atom": 1.4, "centre_eV": -6.18, "lower_mark_eV": -7.0, "upper_mark_eV": -4.9}, "O 2p": {"electrons_per_atom": 4.8, "centre_eV": -3.4, "lower_mark_eV": -7.4, "upper_mark_eV": -0.7}}, "shares_within_0.3_eV_of_the_valence_band_top_percent": {"O 2p": 76, "Ag 4d": 21, "Ba 5d": 1, "the rest": 3}, "shares_within_0.3_eV_of_the_conduction_band_bottom_percent": {"O 2p": 56, "Ag 4d": 39, "C 2p": 1, "Ba 5d": 1, "the rest": 3}, "shares_of_the_highest_filled_state_percent": {"O 2p": 79, "Ag 4d": 17, "Ba 5d": 1, "the rest": 4}, "shares_of_the_lowest_empty_state_percent": {"O 2p": 51, "Ag 4d": 42, "Ba 5d": 1, "C 2p": 1, "the rest": 4}}, "structure": {"cell": {"a": 8.801, "b": 9.306, "c": 6.507, "beta": 104}, "sites": [["Ag", "4e", 0, 0.1065, 0.25], ["Ba", "4e", 0, 0.6662, 0.25], ["C", "8f", 0.2224, 0.3682, 0.3239], ["O", "8f", 0.1383, 0.5775, -0.0655], ["O", "8f", 0.1383, 0.0863, 0.6731], ["O", "8f", 0.1776, 0.2566, 0.201]], "relaxed_in": "r²SCAN", "starting_structure": "a calculated one from the Alexandria database"}, "ground_state": {"method": "r²SCAN", "program": "our DFT code", "energy_above_hull_meV_per_atom": 34, "magnetic_order": "antiferromagnetic"}, "notes_on_the_results": {"notes": ["The highest energy at which Ba 5p holds most of the states is −10.41 eV, and the next band begins 1.45 eV above that.", "The remaining notes are on the crystal's structure and ground state.", "The crystal's relaxation moved far from the starting structure.", "Without a U, the gap in r²SCAN of a compound with moments on an open d shell can be several times too narrow."]}, "run_times": {"this_property": ["Our DFT code, r²SCAN single point with density of states, 2 runs (40 atoms, 80 k-points, 378-point k-mesh for the density of states, spin-polarised): 2.5 to 3.6 min each on 16 vCPUs (AMD EPYC).", "Of these, the runs added for the analysis of the shells (methods run: r²SCAN) used 40 vCPU-minutes.", "Of these, the runs added for the analysis of the band edges (methods run: r²SCAN) used 58 vCPU-minutes.", "A calculation may also rest on runs that weren't added for it."]}}